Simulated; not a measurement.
{"formula": "Na3LiSn2O6", "space_group": "C2/m", "property": "band gap", "method": {"name": "HSE06, without phonons or spin–orbit coupling, but for the values that name the coupling", "program": "dft", "known_error": "In our tests on crystals other than halides to which it gave 4 to 6 eV, HSE06 missed 14 measured band gaps by 0.4 eV on average, nearly always too narrow, and 28 edges of absorption by as much, either way."}, "notes": ["HSE06's band edges were sought on its k-mesh, at points where the ground state's bands lie at or near their edges, and where its own levels pointed to a narrower gap. So a place that symmetry doesn't fix is usually taken from those bands, and is only rough.", "The change that spin–orbit coupling makes to the gap is from HSE06 made self-consistent with it.", "Coordinates of k are in the reciprocal axes of the conventional cell."], "structure": {"cell": {"a": 5.428, "b": 9.397, "c": 5.691, "beta": 108.52}, "sites": [["Na", "2a", 0, 0, 0], ["Na", "4g", 0, 0.3427, 0], ["Li", "2d", 0, 0.5, 0.5], ["Sn", "4h", 0, 0.1673, 0.5], ["O", "4i", 0.2165, 0, 0.7092], ["O", "8j", 0.2477, 0.323, 0.7105]], "relaxed_in": "r²SCAN", "starting_structure": "a calculated one, made by putting other elements into a structure from the Materials Project or the Crystallography Open Database and relaxing it with the learned potential PET-OMat"}, "values": {"band_gap_eV": 4.59, "gap_type": "indirect", "valence_top_at": "near k = (0.14, 0.36, −0.37)", "conduction_bottom_at": "Γ", "least_direct_gap_eV": 4.72, "least_direct_gap_at": "Γ", "band_gap_with_spin_orbit_eV": 4.59, "least_direct_gap_with_spin_orbit_eV": 4.71}, "ground_state": {"method": "r²SCAN", "program": "dft", "energy_above_hull_meV_per_atom": 0, "band_gap_eV": 3.63, "band_gap_with_spin_orbit_eV": 3.64, "magnetic_order": "none"}, "run_times": {"this_property": ["HSE06 single point with band energies, 2 runs (12 atoms): 8 s (3×3×3 k-mesh, bands at 2 k-points) and 10 s (36 k-points, bands at 6 k-points) on 16 vCPUs.", "HSE06+SOC single point with band energies (12 atoms, 3×3×3 k-mesh, bands at 2 k-points): 55 s on 16 vCPUs (Intel Xeon).", "Together these used 19 vCPU-minutes."]}}